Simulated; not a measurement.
{"material": "amorphous SiO₂/largely crystalline HfO₂ with an oxide layer of 75% Sc and 25% Ag", "family": "dipole layers between amorphous silica and largely crystalline hafnia", "design": {"dopant": "Sc", "codopant": "Ag", "share": 25}, "added_cations_1e14_per_cm2": {"Ag": 1.81, "Sc": 5.44}, "method": "Learned potentials made this structure. NEP89 quenched the two films, and PET-MAD relaxed them, and then, with every mass set to 25 u, melted the middle of the stack at 5000 K, held it at 3200 K for 4.5 ps, cooled it to 1400 K in 9 ps and then to 100 K, and relaxed it. r²SCAN at 500 eV (PAW, Γ point, dipole correction) then relaxed it for up to 12 steps, towards 0.12 eV/Å. Atoms tagged 0 stayed where the potentials put them, and those tagged 2 moved as one body. The undoped stacks' and crystalline oxides' values were calculated beforehand in the DFT code, with the same PAW files. A threshold shift is the vacuum step of a blank, which is the same stack with a layer of HfO₂, less this stack's.", "check_against_measurements": "This method missed its check: for six elements, differences between mean shifts were 0.32 V off, where 0.25 was allowed and predicting no change gives 0.44. That supports a large change's direction, and not its size. The other quantities are unchecked. No measured shift was compared for Ag. Measured with Sc alone, in other stacks: −0.05 V for a whole film of its oxide, with fixed charge taken out (Adachi et al., ECS Transactions 11(4), 157, 2007).", "limits": "There is no silicon channel, gate metal or fixed charge, and the layer was put at the interface by hand. The potentials have no explicit long-range electrostatics. PET-MAD's energies favour large dipoles more than r²SCAN's do, so it probably exaggerates differences between layers. The slab's free faces can set its gap. The melt's height is fixed by an assumed volume for each oxide, which the added thickness mostly repeats.", "note": "This is one small glass. Its step scatters from glass to glass by 0.6 to 1.2 V, depending on the layer, so only the mean of many is a prediction. A state's shares are as the DFT code divides it among the atoms, and another division would give other shares.", "zero_of_the_shifts": "The blank only adds HfO₂ to HfO₂, which should shift nothing, yet its vacuum step lies 0.26 ± 0.05 V from that of the stack with no layer, for an unknown cause. So the zero of these shifts is unsure by about that much, and those from the blank were mostly more negative than the measured ones.", "threshold_shift_of_all_cells_V": {"mean": -0.388, "standard_error": 0.074, "cells": 125, "mean_from_the_stack_with_no_layer": -0.122}, "r2SCAN": {"vacuum_step_hafnia_less_silica_eV": -0.88, "slab_gap_eV": 2.785, "highest_filled_state_shares": {"O": 0.52, "Si": 0.0, "Hf": 0.02, "Sc": 0.02, "Ag": 0.43}, "lowest_empty_state_shares": {"O": 0.33, "Si": 0.01, "Hf": 0.04, "Sc": 0.04, "Ag": 0.57}, "threshold_shift_V": -0.21, "largest_force_left_eV_per_angstrom": 0.091, "dopants": {"Ag": {"effective_coordination_number": 2.27, "oxygen_bond_angstrom": 2.236, "share_of_its_oxygens_on_Si": 0.4, "share_of_its_oxygens_on_Hf": 0.8}, "Sc": {"effective_coordination_number": 4.81, "oxygen_bond_angstrom": 2.079, "share_of_its_oxygens_on_Si": 0.48, "share_of_its_oxygens_on_Hf": 0.52}}, "Si_O_Si_bridges": 43, "oxygens_on_one_Si": 10, "O_O_bonds": 0}, "structure_from_the_learned_potentials": {"cell_angstrom": [10.5, 10.5, 29.0], "elements": "O O O Si O O Si Si O O O O O O Si O O Si Si O O O Si O O Si Si Si Si O O O Si Si O O O O O O O O O Si O Si O O O O O O Si Si Si O Si O Si O Si O O Si O Si Si O O O O O O O Hf Hf O O O Hf O O O Hf O Hf Hf O O O O Hf O Hf O O Hf O Hf O Hf O O Hf O Hf O O O O O O Hf O O O O Hf Hf Hf O O O O O Hf O Hf O O O Hf Hf Hf O O Hf O Hf O O O O O O Sc Ag O Sc O O O O O Sc Sc O Ag O Sc Sc O", "tags": "010101000100110001111001111100000010100001110011001100111000000011110011212111122111122221111111211112222122122221112211222111121211211221221121111111111111111111", "positions_angstrom": [[1.491, 1.993, 8.956], [1.97, 4.463, 10.228], [9.067, 2.102, 5.45], [4.744, 9.181, 11.879], [9.126, 8.83, 7.607], [3.023, 5.469, 12.416], [10.117, 4.784, 8.331], [3.852, 3.66, 6.619], [1.049, 8.034, 7.674], [4.031, 0.143, 11.899], [8.272, 7.332, 5.607], [5.706, 0.946, 8.177], [7.464, 2.329, 9.647], [0.236, 10.183, 9.192], [5.2, 6.271, 7.233], [8.322, 10.027, 5.412], [3.523, 3.583, 8.179], [0.588, 1.074, 9.905], [10.087, 3.949, 14.268], [8.838, 5.024, 13.847], [8.677, 8.195, 11.688], [2.605, 4.09, 5.706], [10.39, 8.672, 8.61], [1.519, 0.85, 11.279], [6.428, 5.684, 13.04], [8.679, 3.093, 10.435], [7.781, 9.575, 11.607], [7.426, 4.45, 13.157], [1.323, 4.971, 6.081], [8.034, 4.657, 5.804], [4.728, 7.453, 6.228], [4.507, 6.543, 8.681], [7.152, 0.854, 8.928], [3.943, 8.838, 6.523], [2.582, 7.116, 10.218], [4.949, 4.838, 6.529], [9.555, 4.39, 9.843], [9.481, 3.463, 7.628], [6.614, 1.457, 5.731], [8.233, 0.871, 7.709], [0.058, 4.29, 5.342], [7.46, 10.2, 10.069], [2.902, 2.268, 13.032], [3.778, 7.814, 9.346], [1.112, 4.947, 7.709], [1.286, 8.006, 6.062], [9.814, 1.863, 10.56], [3.547, 2.339, 10.474], [4.82, 10.1, 6.097], [6.773, 6.34, 7.494], [7.93, 3.636, 11.801], [10.27, 7.733, 9.864], [9.26, 3.594, 6.01], [5.319, 1.043, 6.586], [2.61, 3.164, 9.434], [4.727, 8.623, 10.359], [3.071, 1.411, 11.716], [9.29, 6.03, 7.692], [9.034, 8.709, 5.983], [0.013, 8.662, 5.334], [8.076, 6.075, 6.611], [2.578, 8.879, 5.673], [1.52, 6.485, 5.584], [8.101, 0.973, 6.086], [6.318, 9.336, 12.282], [2.057, 5.855, 11.151], [10.299, 7.826, 11.494], [0.595, 6.375, 11.755], [3.565, 8.89, 8.102], [4.25, 2.17, 6.19], [3.953, 8.183, 12.854], [8.601, 0.139, 12.543], [6.855, 5.388, 22.96], [6.705, 3.855, 19.579], [4.143, 5.626, 23.06], [9.79, 8.752, 17.064], [1.495, 4.818, 17.276], [0.811, 7.796, 18.032], [0.964, 4.804, 14.521], [4.259, 1.723, 23.099], [8.167, 0.274, 23.102], [1.202, 0.212, 14.323], [3.069, 9.792, 17.592], [2.322, 8.674, 19.049], [9.584, 3.217, 15.61], [6.924, 7.316, 22.274], [1.361, 3.582, 21.491], [5.221, 7.338, 23.493], [10.441, 3.506, 23.079], [7.107, 5.187, 16.961], [5.89, 9.101, 17.356], [10.063, 4.015, 17.363], [5.718, 7.187, 15.332], [10.078, 0.974, 18.919], [8.303, 1.42, 20.618], [4.301, 4.568, 14.844], [9.517, 9.096, 22.895], [8.352, 7.565, 18.28], [4.116, 5.869, 19.301], [0.276, 0.097, 17.107], [7.057, 1.968, 18.777], [7.983, 8.074, 23.667], [8.27, 6.199, 21.129], [9.133, 5.125, 22.654], [5.65, 1.972, 21.667], [2.619, 3.402, 17.946], [2.673, 2.132, 22.018], [4.853, 5.413, 21.245], [8.594, 10.069, 18.351], [2.289, 5.038, 22.497], [2.938, 0.015, 23.259], [8.442, 9.029, 21.185], [6.345, 3.894, 21.512], [2.56, 6.893, 20.159], [3.208, 9.498, 20.883], [2.755, 4.068, 19.863], [10.216, 6.785, 23.14], [4.132, 8.952, 22.729], [4.31, 8.316, 16.32], [2.1, 0.389, 16.147], [4.59, 3.673, 23.574], [5.451, 0.033, 23.22], [7.978, 3.313, 22.558], [6.273, 0.254, 19.561], [4.397, 4.503, 17.761], [7.777, 5.804, 18.975], [2.901, 2.166, 16.379], [9.344, 1.818, 22.436], [8.793, 2.311, 17.996], [0.165, 0.368, 23.047], [1.052, 10.234, 19.618], [5.724, 3.959, 16.178], [6.787, 0.133, 21.594], [6.899, 8.868, 18.975], [0.666, 8.334, 15.464], [2.836, 7.366, 22.955], [1.646, 0.236, 21.526], [3.455, 9.725, 15.114], [1.253, 6.843, 21.748], [5.758, 8.787, 21.326], [0.304, 1.854, 20.88], [0.122, 5.182, 21.162], [0.795, 8.812, 21.863], [5.978, 6.873, 19.342], [0.625, 8.929, 12.332], [4.644, 6.422, 13.804], [7.575, 1.572, 13.701], [9.335, 4.714, 19.004], [1.219, 6.525, 16.144], [3.614, 7.28, 17.924], [9.715, 5.968, 16.394], [2.968, 7.097, 15.101], [8.404, 8.438, 15.627], [6.069, 2.222, 17.069], [2.698, 4.02, 13.838], [7.923, 6.568, 15.524], [6.795, 3.446, 14.332], [7.068, 10.27, 15.752], [0.818, 2.519, 18.285], [2.011, 8.718, 13.977], [0.06, 0.79, 12.891], [10.349, 2.765, 13.196]]}, "structure_after_r2SCAN": {"cell_angstrom": [10.5, 10.5, 29.0], "elements": "O O O Si O O Si Si O O O O O O Si O O Si Si O O O Si O O Si Si Si Si O O O Si Si O O O O O O O O O Si O Si O O O O O O Si Si Si O Si O Si O Si O O Si O Si Si O O O O O O O Hf Hf O O O Hf O O O Hf O Hf Hf O O O O Hf O Hf O O Hf O Hf O Hf O O Hf O Hf O O O O O O Hf O O O O Hf Hf Hf O O O O O Hf O Hf O O O Hf Hf Hf O O Hf O Hf O O O O O O Sc Ag O Sc O O O O O Sc Sc O Ag O Sc Sc O", "tags": "010101000100110001111001111100000010100001110011001100111000000011110011212111122111122221111111211112222122122221112211222111121211211221221121111111111111111111", "positions_angstrom": [[1.491, 1.993, 8.956], [1.925, 4.471, 10.177], [9.067, 2.102, 5.45], [4.737, 9.151, 11.831], [9.126, 8.83, 7.607], [2.984, 5.411, 12.348], [10.117, 4.784, 8.331], [3.852, 3.66, 6.619], [1.049, 8.034, 7.674], [4.045, 0.116, 11.806], [8.272, 7.332, 5.607], [5.706, 0.946, 8.177], [7.456, 2.332, 9.606], [0.264, 10.159, 9.193], [5.2, 6.271, 7.233], [8.322, 10.027, 5.412], [3.523, 3.583, 8.179], [0.598, 1.061, 9.887], [10.042, 3.914, 14.086], [8.787, 4.986, 13.7], [8.637, 8.167, 11.649], [2.605, 4.09, 5.706], [10.39, 8.672, 8.61], [1.531, 0.845, 11.249], [6.371, 5.639, 12.869], [8.686, 3.064, 10.392], [7.753, 9.55, 11.582], [7.368, 4.416, 13.039], [1.323, 4.971, 6.081], [8.034, 4.657, 5.804], [4.728, 7.453, 6.228], [4.507, 6.543, 8.681], [7.152, 0.854, 8.928], [3.943, 8.838, 6.523], [2.56, 7.122, 10.191], [4.949, 4.838, 6.529], [9.567, 4.373, 9.838], [9.481, 3.463, 7.628], [6.614, 1.457, 5.731], [8.233, 0.871, 7.709], [0.058, 4.29, 5.342], [7.444, 10.191, 10.054], [2.949, 2.176, 13.043], [3.772, 7.808, 9.334], [1.112, 4.947, 7.709], [1.286, 8.006, 6.062], [9.79, 1.81, 10.497], [3.538, 2.365, 10.478], [4.82, 10.1, 6.097], [6.773, 6.34, 7.494], [7.902, 3.568, 11.734], [10.222, 7.693, 9.824], [9.26, 3.594, 6.01], [5.319, 1.043, 6.586], [2.6, 3.168, 9.427], [4.763, 8.592, 10.317], [3.08, 1.385, 11.687], [9.29, 6.03, 7.692], [9.034, 8.709, 5.983], [0.013, 8.662, 5.334], [8.076, 6.075, 6.611], [2.578, 8.879, 5.673], [1.52, 6.485, 5.584], [8.101, 0.973, 6.086], [6.3, 9.306, 12.269], [2.028, 5.852, 11.107], [10.254, 7.807, 11.446], [0.578, 6.379, 11.726], [3.565, 8.89, 8.102], [4.25, 2.17, 6.19], [3.914, 8.137, 12.753], [8.573, 0.12, 12.5], [6.721, 5.226, 22.753], [6.612, 3.683, 19.385], [4.009, 5.463, 22.853], [9.714, 8.635, 16.863], [1.403, 4.713, 17.086], [0.728, 7.662, 17.811], [0.896, 4.784, 14.387], [4.126, 1.56, 22.892], [8.033, 0.111, 22.895], [1.167, 0.155, 14.206], [2.999, 9.684, 17.435], [2.223, 8.534, 18.855], [9.519, 3.106, 15.38], [6.79, 7.153, 22.067], [1.227, 3.419, 21.284], [5.087, 7.176, 23.286], [10.307, 3.343, 22.872], [7.019, 5.048, 16.786], [5.824, 8.966, 17.183], [9.968, 3.898, 17.155], [5.646, 7.08, 15.19], [10.008, 0.84, 18.676], [8.162, 1.279, 20.429], [4.247, 4.508, 14.705], [9.383, 8.933, 22.688], [8.257, 7.408, 18.061], [4.011, 5.749, 19.116], [0.21, -0.028, 16.898], [6.987, 1.806, 18.587], [7.849, 7.911, 23.46], [8.136, 6.036, 20.922], [8.999, 4.963, 22.447], [5.516, 1.81, 21.46], [2.515, 3.304, 17.763], [2.54, 1.969, 21.811], [4.719, 5.25, 21.038], [8.517, 9.938, 18.156], [2.155, 4.875, 22.29], [2.804, -0.148, 23.052], [8.308, 8.866, 20.978], [6.211, 3.731, 21.305], [2.432, 6.743, 19.952], [3.086, 9.341, 20.677], [2.633, 3.917, 19.675], [10.082, 6.623, 22.933], [3.998, 8.79, 22.522], [4.241, 8.22, 16.164], [2.073, 0.321, 16.009], [4.456, 3.51, 23.367], [5.317, -0.13, 23.013], [7.844, 3.15, 22.351], [6.174, 0.092, 19.355], [4.311, 4.384, 17.598], [7.68, 5.651, 18.785], [2.881, 2.102, 16.184], [9.21, 1.655, 22.23], [8.709, 2.176, 17.783], [0.031, 0.205, 22.84], [0.945, 10.077, 19.409], [5.628, 3.839, 16.04], [6.653, -0.03, 21.387], [6.823, 8.71, 18.797], [0.567, 8.216, 15.252], [2.702, 7.203, 22.748], [1.512, 0.073, 21.319], [3.392, 9.648, 14.967], [1.119, 6.68, 21.541], [5.624, 8.624, 21.119], [0.172, 1.693, 20.658], [-0.012, 5.019, 20.953], [0.661, 8.649, 21.656], [5.889, 6.729, 19.167], [0.579, 8.957, 12.205], [4.585, 6.336, 13.658], [7.519, 1.534, 13.653], [9.234, 4.559, 18.799], [1.131, 6.422, 15.95], [3.539, 7.17, 17.747], [9.619, 5.856, 16.218], [2.898, 7.02, 14.941], [8.315, 8.361, 15.441], [6.002, 2.079, 16.878], [2.632, 3.941, 13.768], [7.826, 6.492, 15.386], [6.728, 3.42, 14.2], [7.025, 10.253, 15.693], [0.742, 2.379, 18.041], [1.963, 8.648, 13.84], [0.026, 0.753, 12.812], [10.403, 2.779, 12.993]]}, "run_times": ["melt and quench of 2 cells with the learned potential PET-MAD, 64 runs (162 atoms): 1,986 to 4,595 s each on 4 vCPUs (AMD EPYC, Intel Xeon).", "r²SCAN relaxation, 125 runs (162 atoms): 136 to 668 s each on 16 vCPUs (AMD EPYC, Intel Xeon).", "HSE06 single point, 4 runs (162 atoms): 524 to 683 s each on 16 vCPUs (AMD EPYC)."]}